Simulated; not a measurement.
{"formula": "Ba2MgPt4Zn3", "space_group": "P-4m2", "property": "electric field gradients and quadrupole couplings", "method": {"name": "r²SCAN", "program": "dft", "known_error": "These runs use's own PAW data, which differ from the ground state's."}, "notes": ["The gradients are for atoms at rest. Vzz is the tensor's principal value of largest size. A coupling is the size of eQVzz/h, for the isotope's tabulated quadrupole moment Q (Stone, IAEA, INDC(NDS)-0833, 2021). A site's number counts its element's sites in the structure's order.", "Spin–orbit coupling is left out, which can move the gradients at and beside Pt. In our tests it moved some heavy elements' by next to nothing, and Bi's in Bi₂Se₃ by over half."], "caution": "Some of these results are doubtful; see the notes after them.", "structure": {"cell": {"a": 4.387, "c": 10.904}, "sites": [["Ba", "2g", 0, 0.5, 0.2608], ["Mg", "1a", 0, 0, 0], ["Pt", "1c", 0.5, 0.5, 0.5], ["Pt", "1d", 0, 0, 0.5], ["Pt", "2g", 0, 0.5, 0.8626], ["Zn", "1b", 0.5, 0.5, 0], ["Zn", "2g", 0, 0.5, 0.6217]], "relaxed_in": "r²SCAN", "starting_structure": "a calculated one from the Alexandria database"}, "values": {"sites": {"Ba": {"Vzz_1e21_V_per_m2": -1.6, "asymmetry": 0.95, "isotope": "137Ba", "quadrupole_coupling_size_MHz": 9.13, "highest_NQR_line_MHz": 5.21}, "Mg": {"Vzz_1e21_V_per_m2": 0.71, "asymmetry": 0.0, "isotope": "25Mg", "quadrupole_coupling_size_MHz": 3.43, "highest_NQR_line_MHz": 1.03}, "Pt1": {"Vzz_1e21_V_per_m2": 23.6, "asymmetry": 0.0, "Vzz_axis": "along c"}, "Pt2": {"Vzz_1e21_V_per_m2": 23.5, "asymmetry": 0.0, "Vzz_axis": "along c"}, "Pt3": {"Vzz_1e21_V_per_m2": -22.4, "asymmetry": 0.55, "Vzz_axis": "along c (towards a neighbouring Zn)"}, "Zn1": {"Vzz_1e21_V_per_m2": 2.35, "asymmetry": 0.0, "isotope": "67Zn", "quadrupole_coupling_size_MHz": 6.92, "highest_NQR_line_MHz": 2.08}, "Zn2": {"Vzz_1e21_V_per_m2": -4.62, "asymmetry": 0.01, "isotope": "67Zn", "quadrupole_coupling_size_MHz": 13.6, "highest_NQR_line_MHz": 4.09}}}, "ground_state": {"method": "r²SCAN", "program": "dft", "energy_above_hull_meV_per_atom": 41, "magnetic_order": "none"}, "notes_on_the_results": {"notes": ["By Löwdin's projections in the DFT code, Pt1's d orbitals hold 9.27 electrons, and dxy + dx²−y² − (dxz + dyz)/2 − dz² is −0.07, with z along the axis of Vzz; Pt2's d orbitals hold 9.26 electrons, and dxy + dx²−y² − (dxz + dyz)/2 − dz² is −0.07, with z along the axis of Vzz; Pt3's d orbitals hold 9.38 electrons, and dxy + dx²−y² − (dxz + dyz)/2 − dz² is +0.02, with z along the axis of Vzz. These counts move charge from anions to cations, so they compare only between sites with like neighbours, and to about 0.03 electron. A positive imbalance makes Vzz more positive, but uneven p orbitals, which aren't counted, often outweigh it.", "The gradient at Pt1, Pt2 and Pt3 is what is left of large parts that cancel.", "At Ba, Mg, Zn1 and Zn2, a coarser mesh of k-points may change the gradient by up to a quarter, or by 0.04 × 10²¹ V/m² where it is small.", "We haven't compared a gradient at Pt1, Pt2 and Pt3 with measurement, so the known error doesn't cover it.", "Where the asymmetry is near 1, Vzz's sign and axis say little."]}, "run_times": {"this_property": ["r²SCAN single point with electric field gradients (10 atoms, 1,960 k-points): 4.8 min on 4 vCPUs (Intel Xeon).", "r²SCAN single point with electric field gradients on a coarser k-mesh as a check (10 atoms, 968 k-points): 1.8 min on 4 vCPUs (Intel Xeon).", "r²SCAN single point (10 atoms, 432 k-points): 44 s on 4 vCPUs (AMD EPYC).", "Together these used 29 vCPU-minutes."]}}